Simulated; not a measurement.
{"material": "NbH₂ on GaN(10-10)", "family": "contacts to nitride semiconductors", "design": {"semiconductor": "GaN", "face": "(10-10)", "contact": "NbH2"}, "name": "NbH₂ on GaN(10-10)", "semiconductor": "GaN", "semiconductor_face": "(10-10)", "contact": "NbH2", "contact_structure": "relaxed from COD 9009022", "contact_space_group": "Fm-3m", "spin": "none, so any magnetic order is left out", "terminating_element": null, "segregated_element": null, "method": "Periodic cells of alternating semiconductor and contact, each with two interfaces and its own orientation of the contact, which takes the strain. The learned potential PET-MAD chose each cell's endings and arrangement. Our DFT code then relaxed all but the semiconductor's middle in r²SCAN (PAW, 480 eV). A barrier joins r²SCAN's Fermi level to the bulk's HSE06 band edges through the electrostatic potential in that middle, with spin–orbit coupling in the valence edge. It and the interface energy are means of the cell's two interfaces. The interface energy is against the bulk semiconductor and the strained contact, whose strain energy is the learned potential's, at the chemical potentials given, which are in the middle of any range that is left free, and against the pure element for any added atoms. That with no reservoir has each cell at the potentials that favour it least, of those that the two crystals allow. A relaxation has settled once its forces are under 0.12 eV/Å and the next step promises under 0.03 eV, or once they are under 0.35 eV/Å and two steps have gained under 0.03 eV.", "check_against_measurements": {"summary": "This method failed its comparison with measurements on such contacts. Against published electron barriers of 13 contacts on GaN and AlN, it was 1.16 eV off (root mean square), though studies of n-type and p-type layers differ by more than that among themselves. Within one study, the difference between two contacts was 1.00 eV off, which is worse than the 0.42 eV of predicting none. AlGaN₂, BN, most compounds and interface energies are unchecked. That comparison came before the search was made to favour stoichiometric faces, and a rerun of most of its cases was still worse than predicting none. The calculated gaps of GaN and AlN are 3.15 and 5.61 eV, against a measured 3.43 (Liu et al., MRS Proceedings) and 6.02 (Physical Review B 82, 075208, 2010). So these values are this method's, and aren't known to be a real contact's.", "properties": {}}, "notes": ["every interface is clean and at 0 K; the search lets the outer 3 to 4 Å of each crystal mix, which for a reactive metal can take up most or all of the contact, as that may be only 11 Å thick", "the search is short and can miss the lowest arrangement, and the barriers have no image lowering or band bending", "the k-mesh is shifted to leave out the zone's centre, so states at a band's very edge aren't sampled; a negative barrier means that the Fermi level lies in the band, and its size is rough", "VASP supplied the band edges' small steps from the k-mesh to the true extrema, and the spin–orbit shift", "in choosing the cells, any more or less N than a stoichiometric face has was priced at whichever end of the semiconductor's range of chemical potentials favours it least"], "caution": "Some of these results are doubtful; see the notes after them.", "electron_barrier_eV": 0.18, "hole_barrier_eV": 2.97, "hse06_band_gap_eV": 3.15, "interface_energy_J_per_m2": 1.44, "interface_energy_with_no_reservoir_J_per_m2": 1.72, "values_are": "means over the cells", "cells_without_a_result": 0, "barrier_standard_error_eV": 0.27, "barrier_standard_error_is": "from these cells' scatter", "chemical_potentials_against_the_elements_eV": {"Ga": -0.65, "N": -0.65, "Nb": -0.41, "H": -0.2}, "cells": [{"contact_face": "(111)", "contact_strains_percent": [-0.8, -6.7], "area_angstrom2": 33.1, "formula": "H40Ga32N32Nb16", "electron_barrier_eV": -0.09, "hole_barrier_eV": 3.25, "interface_energy_J_per_m2": 1.3, "k_mesh": [6, 6, 1], "largest_force_eV_per_angstrom": 0.085, "relaxation_settled": true, "thickest_mixed_layer_angstrom": 0.0, "contact_atoms": 56, "contact_atoms_over_3.6_angstrom_from_the_semiconductors": 36, "structure_from_the_learned_potential": {"lattice_angstrom": [[3.188, 5.194, 0.0], [-3.188, 5.194, 0.0], [-0.103, -1.913, 35.598]], "species": ["H", "H", "H", "H", "Nb", "Nb", "Nb", "Nb", "H", "H", "H", "H", "H", "H", "H", "H", "Ga", "Ga", "N", "N", "N", "N", "Ga", "Ga", "Ga", "Ga", "N", "N", "N", "N", "Ga", "Ga", "Ga", "N", "Ga", "N", "Ga", "N", "Ga", "N", "Ga", "N", "Ga", "N", "Ga", "N", "Ga", "N", "Ga", "N", "Ga", "N", "Ga", "N", "Ga", "N", "Ga", "N", "Ga", "N", "Ga", "N", "Ga", "N", "Ga", "Ga", "N", "N", "N", "N", "Ga", "Ga", "Ga", "Ga", "N", "N", "N", "N", "Ga", "Ga", "H", "H", "H", "H", "H", "H", "H", "H", "Nb", "Nb", "Nb", "Nb", "H", "H", "H", "H", "H", "H", "H", "H", "Nb", "Nb", "Nb", "Nb", "H", "H", "H", "H", "H", "H", "H", "H", "Nb", "Nb", "Nb", "Nb", "H", "H", "H", "H"], "cartesian_positions_angstrom": [[-1.582, 3.88, -14.456], [1.607, 3.88, -14.456], [0.016, 6.42, -14.419], [0.016, 1.226, -14.419], [0.009, 8.257, -13.749], [0.009, 3.063, -13.749], [-1.584, 5.645, -13.596], [1.604, 5.645, -13.596], [1.603, 7.484, -12.845], [-1.585, 7.484, -12.845], [0.01, 4.756, -12.816], [0.01, 9.95, -12.816], [-1.597, 5.744, -11.632], [1.591, 5.744, -11.632], [1.594, 2.899, -11.011], [-1.594, 2.899, -11.012], [-1.594, 5.188, -10.116], [1.594, 5.188, -10.116], [1.594, 3.246, -10.05], [-1.595, 3.246, -10.051], [-0.0, 5.816, -9.216], [-0.0, 0.622, -9.216], [-0.0, 2.564, -9.162], [-0.0, 7.758, -9.161], [-0.0, 5.179, -7.338], [-0.0, 10.373, -7.338], [-0.0, 3.226, -7.361], [-0.001, 8.42, -7.36], [1.594, 5.827, -6.449], [-1.595, 5.827, -6.449], [1.594, 7.783, -6.423], [-1.594, 7.782, -6.422], [1.594, 5.194, -4.586], [1.594, 3.238, -4.608], [-1.594, 5.194, -4.586], [-1.595, 3.238, -4.608], [0.0, 2.599, -3.682], [0.0, 0.642, -3.682], [0.0, 7.792, -3.682], [0.0, 5.836, -3.682], [0.0, 0.002, -1.841], [0.0, 8.433, -1.841], [0.0, 5.196, -1.841], [0.0, 3.239, -1.841], [1.594, 2.599, -0.92], [-1.594, 5.836, -0.92], [-1.594, 2.599, -0.92], [1.594, 5.836, -0.92], [-1.594, 5.196, 0.92], [-1.594, 3.239, 0.92], [1.594, 5.196, 0.92], [1.594, 3.239, 0.92], [0.0, 7.792, 1.841], [0.0, 5.836, 1.841], [0.0, 2.599, 1.841], [0.0, 0.642, 1.841], [0.0, 5.196, 3.682], [0.0, 3.239, 3.682], [0.0, 0.002, 3.682], [0.0, 8.433, 3.682], [-1.594, 2.6, 4.586], [1.594, 5.838, 4.607], [1.595, 2.6, 4.586], [-1.594, 5.838, 4.607], [1.595, 5.192, 6.423], [-1.594, 5.192, 6.423], [1.595, 3.238, 6.449], [-1.594, 3.238, 6.449], [0.0, 5.831, 7.361], [0.0, 0.637, 7.361], [0.001, 2.591, 7.339], [0.001, 7.785, 7.339], [0.0, 5.174, 9.164], [0.0, 10.368, 9.164], [0.001, 3.232, 9.215], [0.001, 8.426, 9.215], [1.594, 5.858, 10.052], [-1.594, 5.858, 10.052], [1.596, 7.804, 10.118], [-1.593, 7.804, 10.118], [1.595, 5.526, 11.017], [-1.593, 5.526, 11.017], [-1.586, 3.182, 11.627], [1.602, 3.182, 11.627], [1.606, 6.505, 12.853], [-1.583, 6.505, 12.853], [0.006, 9.235, 12.823], [0.006, 4.041, 12.823], [-1.594, 3.152, 13.602], [1.595, 3.152, 13.602], [0.014, 0.546, 13.759], [0.014, 5.74, 13.759], [-0.003, 2.377, 14.435], [-0.003, 7.571, 14.435], [-1.588, 4.912, 14.474], [1.6, 4.912, 14.474], [-0.042, 11.091, 15.69], [1.555, 8.486, 15.66], [-1.633, 8.486, 15.66], [-0.042, 5.897, 15.69], [1.549, 5.082, 16.455], [-0.044, 7.694, 16.431], [-0.044, 2.5, 16.431], [-1.639, 5.082, 16.455], [-1.638, 6.874, 17.188], [-0.046, 4.279, 17.207], [-0.046, 9.473, 17.207], [1.551, 6.874, 17.188], [1.537, 5.204, 18.423], [-0.056, 7.8, 18.404], [-0.056, 2.606, 18.404], [-1.651, 5.204, 18.423], [-0.059, 4.39, 19.175], [-1.652, 7.002, 19.152], [1.537, 7.002, 19.152], [-0.059, 9.584, 19.175], [-0.058, 0.99, 19.921], [-1.656, 3.594, 19.949], [1.533, 3.594, 19.949], [-0.058, 6.184, 19.921]]}, "structure_relaxed_in_r2scan": {"lattice_angstrom": [[3.188, 5.194, 0.0], [-3.188, 5.194, 0.0], [-0.007, -2.427, 35.561]], "species": ["H", "H", "H", "H", "Nb", "Nb", "Nb", "Nb", "H", "H", "H", "H", "H", "H", "H", "H", "Ga", "Ga", "N", "N", "N", "N", "Ga", "Ga", "Ga", "Ga", "N", "N", "N", "N", "Ga", "Ga", "Ga", "N", "Ga", "N", "Ga", "N", "Ga", "N", "Ga", "N", "Ga", "N", "Ga", "N", "Ga", "N", "Ga", "N", "Ga", "N", "Ga", "N", "Ga", "N", "Ga", "N", "Ga", "N", "Ga", "N", "Ga", "N", "Ga", "Ga", "N", "N", "N", "N", "Ga", "Ga", "Ga", "Ga", "N", "N", "N", "N", "Ga", "Ga", "H", "H", "H", "H", "H", "H", "H", "H", "Nb", "Nb", "Nb", "Nb", "H", "H", "H", "H", "H", "H", "H", "H", "Nb", "Nb", "Nb", "Nb", "H", "H", "H", "H", "H", "H", "H", "H", "Nb", "Nb", "Nb", "Nb", "H", "H", "H", "H"], "cartesian_positions_angstrom": [[-1.594, 3.912, -14.485], [1.594, 3.912, -14.485], [-0.0, 6.443, -14.429], [-0.0, 1.249, -14.429], [0.0, 8.25, -13.84], [0.0, 3.056, -13.84], [-1.594, 5.657, -13.652], [1.594, 5.657, -13.652], [1.594, 7.502, -12.894], [-1.594, 7.502, -12.894], [-0.0, 4.75, -12.869], [-0.0, 9.943, -12.869], [-1.594, 5.816, -11.603], [1.595, 5.816, -11.603], [1.594, 2.96, -11.027], [-1.594, 2.96, -11.027], [-1.594, 5.225, -10.14], [1.594, 5.225, -10.14], [1.594, 3.273, -10.048], [-1.594, 3.273, -10.048], [0.0, 5.838, -9.191], [0.0, 0.644, -9.191], [0.0, 2.582, -9.181], [0.0, 7.776, -9.181], [0.0, 5.2, -7.353], [0.0, 10.394, -7.353], [0.0, 3.245, -7.357], [0.0, 8.439, -7.357], [1.594, 5.842, -6.436], [-1.594, 5.842, -6.436], [1.594, 7.797, -6.435], [-1.594, 7.797, -6.435], [1.594, 5.197, -4.598], [1.594, 3.241, -4.597], [-1.594, 5.197, -4.598], [-1.594, 3.241, -4.597], [0.0, 2.599, -3.682], [0.0, 0.642, -3.682], [0.0, 7.792, -3.682], [0.0, 5.836, -3.682], [0.0, 0.002, -1.841], [0.0, 8.433, -1.841], [0.0, 5.196, -1.841], [0.0, 3.239, -1.841], [1.594, 2.599, -0.92], [-1.594, 5.836, -0.92], [-1.594, 2.599, -0.92], [1.594, 5.836, -0.92], [-1.594, 5.196, 0.92], [-1.594, 3.239, 0.92], [1.594, 5.196, 0.92], [1.594, 3.239, 0.92], [0.0, 7.792, 1.841], [0.0, 5.836, 1.841], [0.0, 2.599, 1.841], [0.0, 0.642, 1.841], [0.0, 5.196, 3.682], [0.0, 3.239, 3.682], [0.0, 0.002, 3.682], [0.0, 8.433, 3.682], [-1.594, 2.603, 4.599], [1.594, 5.842, 4.594], [1.594, 2.603, 4.599], [-1.594, 5.842, 4.594], [1.593, 5.207, 6.432], [-1.595, 5.207, 6.432], [1.593, 3.252, 6.436], [-1.596, 3.252, 6.436], [-0.001, 5.852, 7.351], [-0.001, 0.658, 7.351], [-0.001, 2.614, 7.354], [-0.001, 7.808, 7.354], [-0.002, 5.192, 9.175], [-0.002, 10.386, 9.175], [-0.002, 3.253, 9.194], [-0.002, 8.447, 9.194], [1.592, 5.882, 10.045], [-1.596, 5.882, 10.045], [1.592, 7.834, 10.147], [-1.597, 7.834, 10.147], [1.592, 5.565, 11.023], [-1.596, 5.565, 11.023], [-1.6, 3.303, 11.585], [1.589, 3.303, 11.585], [1.586, 6.511, 12.87], [-1.603, 6.511, 12.87], [-0.008, 9.26, 12.842], [-0.008, 4.066, 12.842], [-1.602, 3.162, 13.62], [1.586, 3.162, 13.62], [-0.009, 0.565, 13.807], [-0.009, 5.759, 13.807], [-0.008, 2.378, 14.401], [-0.008, 7.572, 14.401], [-1.603, 4.913, 14.452], [1.586, 4.913, 14.452], [-0.008, 10.946, 15.692], [1.586, 8.363, 15.597], [-1.602, 8.363, 15.597], [-0.008, 5.752, 15.692], [1.586, 4.932, 16.428], [-0.009, 7.544, 16.382], [-0.009, 2.35, 16.382], [-1.602, 4.932, 16.428], [-1.603, 6.713, 17.138], [-0.009, 4.122, 17.171], [-0.009, 9.316, 17.171], [1.585, 6.713, 17.138], [1.585, 4.912, 18.395], [-0.009, 7.508, 18.364], [-0.009, 2.314, 18.364], [-1.603, 4.912, 18.395], [-0.009, 4.077, 19.156], [-1.603, 6.692, 19.101], [1.585, 6.692, 19.101], [-0.009, 9.271, 19.156], [-0.009, 0.678, 19.838], [-1.603, 3.253, 19.94], [1.585, 3.253, 19.94], [-0.009, 5.872, 19.838]]}}, {"contact_face": "(311)", "contact_strains_percent": [-0.8, -2.6], "area_angstrom2": 66.2, "formula": "H68Ga68N69Nb36", "electron_barrier_eV": 0.45, "hole_barrier_eV": 2.7, "interface_energy_J_per_m2": 1.59, "rough_electron_barriers_at_the_semiconductors_upper_and_lower_faces_from_the_field_in_its_middle_eV": [0.12, 0.78], "k_mesh": [4, 4, 1], "largest_force_eV_per_angstrom": 0.119, "relaxation_settled": true, "thickest_mixed_layer_angstrom": 1.3, "contact_atoms": 104, "contact_atoms_over_3.6_angstrom_from_the_semiconductors": 56, "structure_from_the_learned_potential": {"lattice_angstrom": [[6.377, 0.0, 0.0], [0.0, 10.388, 0.0], [1.516, 1.63, 36.362]], "species": ["Nb", "Nb", "Nb", "Nb", "H", "H", "H", "H", "H", "H", "H", "H", "Nb", "Nb", "H", "H", "H", "H", "Nb", "Nb", "H", "H", "H", "H", "Nb", "Nb", "Nb", "Nb", "H", "H", "Ga", "Ga", "Ga", "Ga", "N", "N", "N", "N", "N", "N", "Ga", "Ga", "N", "N", "Ga", "Ga", "Ga", "Ga", "N", "N", "N", "N", "Ga", "Ga", "N", "N", "Ga", "Ga", "N", "N", "Ga", "Ga", "N", "N", "N", "N", "Ga", "Ga", "Ga", "Ga", "Ga", "N", "Ga", "N", "Ga", "N", "Ga", "N", "Ga", "N", "Ga", "N", "Ga", "N", "Ga", "N", "Ga", "N", "Ga", "N", "Ga", "N", "Ga", "N", "Ga", "N", "Ga", "N", "Ga", "N", "Ga", "N", "Ga", "N", "Ga", "N", "Ga", "N", "Ga", "N", "Ga", "N", "Ga", "N", "Ga", "N", "Ga", "N", "Ga", "N", "Ga", "N", "Ga", "N", "Ga", "N", "Ga", "N", "Ga", "N", "Ga", "N", "Ga", "N", "Ga", "Ga", "Ga", "Ga", "N", "N", "N", "N", "N", "N", "Ga", "Ga", "Ga", "Ga", "N", "N", "Ga", "Ga", "Ga", "Ga", "N", "N", "N", "N", "Ga", "N", "N", "Ga", "Ga", "N", "N", "Ga", "H", "H", "H", "H", "H", "Nb", "Nb", "H", "Nb", "Nb", "H", "H", "H", "N", "H", "H", "H", "Nb", "Nb", "Nb", "Nb", "H", "H", "H", "H", "H", "H", "Nb", "Nb", "Nb", "Nb", "H", "H", "H", "H", "H", "H", "H", "H", "Nb", "Nb", "Nb", "Nb", "H", "H", "H", "H", "H", "H", "H", "H", "Nb", "Nb", "Nb", "Nb", "H", "H", "H", "H", "H", "H", "H", "H", "Nb", "Nb", "Nb", "Nb", "H", "H", "H", "H", "H", "H", "H", "H"], "cartesian_positions_angstrom": [[4.736, 0.281, -16.029], [3.107, 5.496, -15.997], [1.573, 0.248, -15.997], [6.327, 5.479, -15.977], [3.161, 3.572, -15.734], [6.349, 3.561, -15.719], [1.568, 8.697, -15.634], [4.753, 8.759, -15.529], [6.288, 10.344, -14.972], [3.204, 10.285, -14.927], [1.503, 5.038, -14.747], [4.742, 5.074, -14.712], [1.578, 3.148, -14.611], [4.752, 3.156, -14.608], [2.415, 6.615, -14.507], [4.758, 1.238, -14.387], [1.587, 1.258, -14.379], [0.07, 6.569, -14.362], [6.376, 8.474, -14.279], [3.181, 8.324, -14.278], [1.494, 9.644, -14.093], [4.248, 6.874, -14.007], [6.354, 2.561, -13.868], [3.165, 2.606, -13.817], [6.359, 0.783, -13.154], [3.198, 5.487, -13.147], [3.192, 0.806, -13.133], [6.368, 5.25, -13.037], [3.232, 9.305, -12.71], [6.302, 9.315, -12.667], [1.568, 7.756, -12.082], [4.85, 7.793, -12.076], [1.596, 2.854, -11.931], [4.768, 2.868, -11.931], [1.596, 5.738, -11.882], [1.575, 0.747, -11.883], [4.784, 5.77, -11.868], [4.782, 0.757, -11.872], [1.592, 8.402, -10.222], [4.787, 8.412, -10.205], [1.591, 10.357, -10.111], [4.782, 10.363, -10.098], [1.596, 3.25, -10.06], [4.775, 3.254, -10.057], [1.598, 5.196, -10.023], [4.778, 5.201, -10.02], [3.189, 7.794, -9.241], [0.003, 7.791, -9.232], [3.184, 0.61, -9.199], [0.001, 0.613, -9.196], [0.001, 5.841, -9.162], [3.187, 5.845, -9.158], [6.375, 2.564, -9.169], [3.185, 2.56, -9.161], [3.187, 8.423, -7.4], [0.001, 8.424, -7.396], [3.187, 10.375, -7.341], [6.377, 10.377, -7.34], [6.376, 3.228, -7.353], [3.187, 3.228, -7.349], [0.0, 5.186, -7.317], [3.188, 5.187, -7.315], [4.781, 0.632, -6.441], [1.594, 0.633, -6.439], [4.783, 5.832, -6.428], [1.593, 5.832, -6.427], [4.782, 7.788, -6.451], [1.595, 7.788, -6.449], [4.783, 2.589, -6.422], [1.593, 2.589, -6.421], [4.783, -0.003, -4.591], [4.782, 8.43, -4.616], [4.783, 5.195, -4.584], [4.782, 3.239, -4.6], [1.595, -0.003, -4.59], [1.594, 8.43, -4.615], [1.594, 5.194, -4.583], [1.594, 3.239, -4.599], [3.188, 7.792, -3.682], [3.188, 5.836, -3.682], [3.188, 2.599, -3.682], [3.188, 0.642, -3.682], [6.377, 7.792, -3.682], [6.377, 5.836, -3.682], [6.377, 2.599, -3.682], [6.377, 0.642, -3.682], [6.377, 0.002, -1.841], [6.377, 8.433, -1.841], [6.377, 5.196, -1.841], [6.377, 3.239, -1.841], [3.188, 0.002, -1.841], [3.188, 8.433, -1.841], [3.188, 5.196, -1.841], [3.188, 3.239, -1.841], [4.783, 7.792, -0.92], [4.783, 5.836, -0.92], [4.783, 2.599, -0.92], [4.783, 0.642, -0.92], [1.594, 7.792, -0.92], [1.594, 5.836, -0.92], [1.594, 2.599, -0.92], [1.594, 0.642, -0.92], [1.594, 0.002, 0.92], [1.594, 8.433, 0.92], [1.594, 5.196, 0.92], [1.594, 3.239, 0.92], [4.783, 0.002, 0.92], [4.783, 8.433, 0.92], [4.783, 5.196, 0.92], [4.783, 3.239, 0.92], [6.377, 7.792, 1.841], [6.377, 5.836, 1.841], [6.377, 2.599, 1.841], [6.377, 0.642, 1.841], [3.188, 7.792, 1.841], [3.188, 5.836, 1.841], [3.188, 2.599, 1.841], [3.188, 0.642, 1.841], [3.188, 0.002, 3.682], [3.188, 8.433, 3.682], [3.188, 5.196, 3.682], [3.188, 3.239, 3.682], [6.377, 0.002, 3.682], [6.377, 8.433, 3.682], [6.377, 5.196, 3.682], [6.377, 3.239, 3.682], [1.596, 7.791, 4.584], [1.594, 5.835, 4.624], [1.594, 2.6, 4.588], [1.595, 0.644, 4.6], [4.783, 7.792, 4.582], [4.782, 5.838, 4.621], [4.783, 2.598, 4.577], [4.782, 0.644, 4.597], [4.783, 10.387, 6.413], [1.596, 10.392, 6.418], [4.782, 5.198, 6.441], [1.594, 5.189, 6.444], [4.781, 3.249, 6.431], [4.784, 8.426, 6.445], [1.598, 8.43, 6.446], [1.593, 3.238, 6.455], [6.373, 0.635, 7.329], [3.193, 0.634, 7.339], [3.205, 2.583, 7.32], [6.357, 2.582, 7.323], [0.005, 7.792, 7.331], [3.191, 7.799, 7.34], [3.187, 5.841, 7.404], [6.377, 5.836, 7.404], [6.37, 10.392, 9.156], [3.204, 10.414, 9.177], [3.188, 5.169, 9.199], [6.373, 5.164, 9.202], [3.213, 3.248, 9.186], [6.338, 3.246, 9.19], [0.008, 8.44, 9.194], [3.195, 8.455, 9.215], [1.589, 2.561, 9.913], [1.58, 0.633, 10.014], [4.805, 0.638, 10.049], [4.791, 7.794, 10.068], [1.6, 7.79, 10.073], [4.779, 5.868, 10.241], [1.593, 5.857, 10.244], [4.77, 2.664, 10.238], [3.177, 1.417, 11.581], [6.345, 7.781, 11.6], [1.693, 2.672, 11.612], [3.162, 7.708, 11.656], [6.36, 10.035, 11.883], [-0.006, 5.895, 11.976], [3.189, 5.814, 12.003], [6.352, 4.011, 12.106], [4.768, 0.74, 12.129], [1.562, 0.752, 12.158], [1.63, 9.17, 12.341], [4.656, 9.147, 12.357], [3.16, 3.899, 12.344], [0.009, 1.881, 12.929], [4.784, 5.39, 13.039], [1.571, 5.39, 13.048], [3.132, 0.138, 13.135], [4.848, 3.403, 13.219], [6.317, 8.683, 13.306], [3.132, 8.594, 13.374], [1.458, 3.425, 13.362], [6.296, 6.743, 13.737], [3.119, 6.661, 13.757], [4.563, 1.55, 13.979], [3.123, 2.989, 14.353], [1.497, 8.173, 14.428], [4.753, 8.162, 14.435], [1.494, 6.271, 14.8], [4.721, 6.252, 14.806], [3.01, 1.092, 14.842], [6.287, 1.076, 14.803], [4.702, 4.295, 15.04], [1.503, 4.348, 15.108], [6.26, 9.528, 15.131], [3.084, 9.535, 15.159], [1.448, 0.566, 15.879], [4.661, 0.565, 15.865], [3.102, 5.789, 15.819], [6.298, 5.775, 15.848], [1.475, 9.057, 16.17], [4.677, 9.045, 16.182], [3.103, 3.867, 16.112], [6.281, 3.835, 16.096], [6.254, 1.948, 16.564], [3.078, 1.977, 16.58], [1.491, 7.15, 16.552], [4.685, 7.142, 16.552], [3.071, 8.596, 17.235], [6.268, 8.61, 17.264], [4.687, 3.379, 17.174], [1.503, 3.399, 17.189], [3.085, 6.673, 17.57], [6.273, 6.677, 17.579], [4.669, 1.471, 17.601], [1.477, 1.484, 17.596], [1.468, 9.937, 17.944], [4.672, 9.931, 17.952], [3.083, 4.744, 17.884], [6.281, 4.746, 17.88], [4.684, 6.196, 18.611], [1.487, 6.201, 18.612], [6.264, 0.986, 18.612], [3.071, 0.99, 18.61], [4.68, 4.285, 18.919], [1.493, 4.289, 18.935], [6.263, 9.493, 19.04], [3.065, 9.491, 19.001], [3.049, 7.581, 19.324], [6.243, 7.575, 19.346], [4.661, 2.386, 19.312], [1.494, 2.389, 19.321], [6.272, 3.837, 19.969], [3.089, 3.817, 19.976], [1.479, 9.062, 20.122], [4.671, 9.065, 20.099]]}, "structure_relaxed_in_r2scan": {"lattice_angstrom": [[6.377, 0.0, 0.0], [0.0, 10.388, 0.0], [1.542, 1.536, 36.347]], "species": ["Nb", "Nb", "Nb", "Nb", "H", "H", "H", "H", "H", "H", "H", "H", "Nb", "Nb", "H", "H", "H", "H", "Nb", "Nb", "H", "H", "H", "H", "Nb", "Nb", "Nb", "Nb", "H", "H", "Ga", "Ga", "Ga", "Ga", "N", "N", "N", "N", "N", "N", "Ga", "Ga", "N", "N", "Ga", "Ga", "Ga", "Ga", "N", "N", "N", "N", "Ga", "Ga", "N", "N", "Ga", "Ga", "N", "N", "Ga", "Ga", "N", "N", "N", "N", "Ga", "Ga", "Ga", "Ga", "Ga", "N", "Ga", "N", "Ga", "N", "Ga", "N", "Ga", "N", "Ga", "N", "Ga", "N", "Ga", "N", "Ga", "N", "Ga", "N", "Ga", "N", "Ga", "N", "Ga", "N", "Ga", "N", "Ga", "N", "Ga", "N", "Ga", "N", "Ga", "N", "Ga", "N", "Ga", "N", "Ga", "N", "Ga", "N", "Ga", "N", "Ga", "N", "Ga", "N", "Ga", "N", "Ga", "N", "Ga", "N", "Ga", "N", "Ga", "N", "Ga", "N", "Ga", "N", "Ga", "Ga", "Ga", "Ga", "N", "N", "N", "N", "N", "N", "Ga", "Ga", "Ga", "Ga", "N", "N", "Ga", "Ga", "Ga", "Ga", "N", "N", "N", "N", "Ga", "N", "N", "Ga", "Ga", "N", "N", "Ga", "H", "H", "H", "H", "H", "Nb", "Nb", "H", "Nb", "Nb", "H", "H", "H", "N", "H", "H", "H", "Nb", "Nb", "Nb", "Nb", "H", "H", "H", "H", "H", "H", "Nb", "Nb", "Nb", "Nb", "H", "H", "H", "H", "H", "H", "H", "H", "Nb", "Nb", "Nb", "Nb", "H", "H", "H", "H", "H", "H", "H", "H", "Nb", "Nb", "Nb", "Nb", "H", "H", "H", "H", "H", "H", "H", "H", "Nb", "Nb", "Nb", "Nb", "H", "H", "H", "H", "H", "H", "H", "H"], "cartesian_positions_angstrom": [[4.722, 0.3, -15.958], [3.129, 5.538, -16.027], [1.556, 0.287, -15.933], [6.337, 5.526, -16.004], [3.163, 3.615, -15.744], [6.345, 3.59, -15.754], [1.582, 8.699, -15.604], [4.746, 8.766, -15.492], [6.263, 10.296, -14.956], [3.185, 10.243, -14.9], [1.51, 5.088, -14.681], [4.754, 5.105, -14.709], [1.568, 3.188, -14.651], [4.754, 3.186, -14.644], [2.359, 6.614, -14.4], [4.762, 1.272, -14.34], [1.594, 1.316, -14.346], [0.015, 6.545, -14.355], [6.389, 8.443, -14.357], [3.18, 8.282, -14.298], [1.439, 9.687, -14.039], [4.216, 6.81, -14.052], [6.35, 2.616, -13.907], [3.161, 2.844, -13.732], [6.37, 0.869, -13.162], [3.211, 5.431, -13.152], [3.199, 1.003, -13.17], [6.382, 5.122, -13.082], [3.265, 9.44, -12.826], [6.185, 9.348, -12.764], [1.569, 7.738, -12.122], [4.818, 7.793, -12.116], [1.519, 2.856, -11.907], [4.849, 2.868, -11.903], [1.607, 5.747, -11.87], [1.559, 0.778, -11.866], [4.797, 5.784, -11.864], [4.804, 0.806, -11.856], [1.591, 8.419, -10.231], [4.786, 8.434, -10.22], [1.591, 10.373, -10.131], [4.784, 10.385, -10.12], [1.598, 3.271, -10.018], [4.779, 3.277, -10.014], [1.6, 5.212, -10.03], [4.78, 5.218, -10.032], [3.188, 7.81, -9.268], [0.001, 7.809, -9.261], [3.185, 0.625, -9.193], [0.002, 0.63, -9.186], [0.002, 5.864, -9.152], [3.19, 5.867, -9.145], [6.377, 2.584, -9.161], [3.187, 2.578, -9.17], [3.188, 8.434, -7.397], [0.001, 8.433, -7.393], [3.188, 10.386, -7.358], [6.377, 10.386, -7.355], [6.377, 3.242, -7.324], [3.188, 3.239, -7.329], [0.001, 5.2, -7.331], [3.189, 5.198, -7.329], [4.782, 0.64, -6.434], [1.595, 0.64, -6.433], [4.784, 5.841, -6.421], [1.595, 5.841, -6.421], [4.782, 7.796, -6.464], [1.596, 7.795, -6.463], [4.782, 2.596, -6.425], [1.596, 2.596, -6.424], [4.782, -0.002, -4.602], [4.782, 8.431, -4.608], [4.783, 5.197, -4.594], [4.783, 3.241, -4.586], [1.594, -0.002, -4.601], [1.594, 8.431, -4.608], [1.594, 5.196, -4.594], [1.594, 3.241, -4.585], [3.188, 7.792, -3.682], [3.188, 5.836, -3.682], [3.188, 2.599, -3.682], [3.188, 0.642, -3.682], [6.377, 7.792, -3.682], [6.377, 5.836, -3.682], [6.377, 2.599, -3.682], [6.377, 0.642, -3.682], [6.377, 0.002, -1.841], [6.377, 8.433, -1.841], [6.377, 5.196, -1.841], [6.377, 3.239, -1.841], [3.188, 0.002, -1.841], [3.188, 8.433, -1.841], [3.188, 5.196, -1.841], [3.188, 3.239, -1.841], [4.783, 7.792, -0.92], [4.783, 5.836, -0.92], [4.783, 2.599, -0.92], [4.783, 0.642, -0.92], [1.594, 7.792, -0.92], [1.594, 5.836, -0.92], [1.594, 2.599, -0.92], [1.594, 0.642, -0.92], [1.594, 0.002, 0.92], [1.594, 8.433, 0.92], [1.594, 5.196, 0.92], [1.594, 3.239, 0.92], [4.783, 0.002, 0.92], [4.783, 8.433, 0.92], [4.783, 5.196, 0.92], [4.783, 3.239, 0.92], [6.377, 7.792, 1.841], [6.377, 5.836, 1.841], [6.377, 2.599, 1.841], [6.377, 0.642, 1.841], [3.188, 7.792, 1.841], [3.188, 5.836, 1.841], [3.188, 2.599, 1.841], [3.188, 0.642, 1.841], [3.188, 0.002, 3.682], [3.188, 8.433, 3.682], [3.188, 5.196, 3.682], [3.188, 3.239, 3.682], [6.377, 0.002, 3.682], [6.377, 8.433, 3.682], [6.377, 5.196, 3.682], [6.377, 3.239, 3.682], [1.596, 7.792, 4.592], [1.593, 5.836, 4.616], [1.593, 2.601, 4.601], [1.595, 0.646, 4.591], [4.783, 7.793, 4.59], [4.782, 5.839, 4.61], [4.782, 2.6, 4.59], [4.782, 0.645, 4.587], [4.783, 10.398, 6.42], [1.598, 10.404, 6.427], [4.781, 5.203, 6.446], [1.591, 5.193, 6.455], [4.778, 3.254, 6.428], [4.792, 8.435, 6.435], [1.603, 8.439, 6.434], [1.589, 3.243, 6.451], [6.374, 0.65, 7.314], [3.195, 0.648, 7.326], [3.203, 2.594, 7.347], [6.351, 2.597, 7.352], [0.013, 7.8, 7.336], [3.197, 7.807, 7.34], [3.187, 5.85, 7.385], [6.372, 5.844, 7.392], [6.369, 10.415, 9.166], [3.204, 10.431, 9.192], [3.19, 5.178, 9.207], [6.35, 5.173, 9.222], [3.201, 3.254, 9.191], [6.324, 3.251, 9.203], [0.039, 8.455, 9.186], [3.207, 8.465, 9.195], [1.575, 2.572, 9.952], [1.581, 0.645, 10.002], [4.803, 0.642, 10.045], [4.815, 7.794, 10.032], [1.626, 7.771, 10.076], [4.756, 5.9, 10.217], [1.585, 5.848, 10.194], [4.742, 2.685, 10.323], [3.176, 1.322, 11.607], [6.376, 7.749, 11.621], [1.766, 2.691, 11.598], [2.985, 7.71, 11.655], [6.36, 9.985, 11.885], [0.025, 5.869, 12.021], [3.038, 5.812, 12.041], [6.297, 3.988, 12.06], [4.782, 0.678, 12.178], [1.537, 0.726, 12.215], [1.601, 9.194, 12.398], [4.621, 9.101, 12.33], [3.127, 3.907, 12.396], [-0.019, 1.87, 12.903], [4.728, 5.326, 13.003], [1.519, 5.305, 13.092], [3.123, 0.115, 13.135], [4.822, 3.34, 13.217], [6.288, 8.649, 13.369], [3.111, 8.578, 13.402], [1.41, 3.348, 13.381], [6.303, 6.699, 13.765], [3.117, 6.653, 13.782], [4.545, 1.502, 13.953], [3.09, 2.925, 14.354], [1.49, 8.126, 14.449], [4.718, 8.117, 14.456], [1.514, 6.203, 14.834], [4.709, 6.18, 14.821], [3.033, 1.007, 14.863], [6.298, 1.04, 14.807], [4.708, 4.234, 15.037], [1.483, 4.263, 15.114], [6.29, 9.5, 15.153], [3.099, 9.46, 15.181], [1.446, 0.527, 15.892], [4.694, 0.522, 15.886], [3.114, 5.7, 15.814], [6.296, 5.696, 15.823], [1.502, 9.005, 16.217], [4.703, 9.003, 16.226], [3.093, 3.784, 16.147], [6.271, 3.786, 16.156], [6.269, 1.879, 16.583], [3.073, 1.885, 16.602], [1.515, 7.105, 16.556], [4.703, 7.095, 16.538], [3.101, 8.534, 17.24], [6.292, 8.552, 17.267], [4.682, 3.302, 17.197], [1.494, 3.316, 17.187], [3.107, 6.617, 17.544], [6.298, 6.625, 17.552], [4.67, 1.396, 17.644], [1.496, 1.408, 17.649], [1.498, 9.865, 17.987], [4.698, 9.861, 17.993], [3.102, 4.685, 17.883], [6.287, 4.696, 17.893], [4.704, 6.128, 18.591], [1.509, 6.127, 18.591], [6.272, 0.923, 18.657], [3.084, 0.923, 18.665], [4.693, 4.213, 18.946], [1.512, 4.198, 18.935], [6.299, 9.422, 19.057], [3.091, 9.419, 19.016], [3.084, 7.499, 19.305], [6.287, 7.502, 19.326], [4.668, 2.304, 19.35], [1.501, 2.305, 19.365], [6.288, 3.739, 19.957], [3.096, 3.717, 19.967], [1.507, 8.995, 20.121], [4.705, 9.004, 20.121]]}}], "notes_on_the_results": {"notes": ["at electron barriers under 0.29 eV the Fermi level is inside r²SCAN's own conduction band, whose electrons may hold the barrier up", "the search could add or remove atoms at the chemical potentials given, as if from a reservoir, and the interface energy includes what that gained; had the two crystals been their only source, with pure elements left over, the same cells would give 1.72 J/m², or less if those elements reacted in turn"]}, "run_times": ["structure search with the learned potential PET-MAD, 2 runs (120 to 241 atoms): 617 to 1,230 s each on 16 vCPUs (AMD EPYC, Intel Xeon).", "r²SCAN relaxation in our DFT code, 2 runs (120 to 241 atoms): 431 to 630 s each on 16 vCPUs (Intel Xeon).", "r²SCAN single point in our DFT code (120 atoms): 385 s on 16 vCPUs (Intel Xeon).", "r²SCAN single point in our DFT code (241 atoms): 309 s on 16 vCPUs (Intel Xeon)."]}